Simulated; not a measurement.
{"formula": "Zr6VSb2", "space_group": "P-62m", "property": "magnetocrystalline anisotropy and orbital moments", "method": {"name": "r²SCAN with spin–orbit coupling, in the projected form, by second variation, summed by tetrahedra", "program": "dft", "known_error": "On 20 ferromagnetic metals in our tests, given their measured structures and orders, it had the measured easy direction for 16 and the anisotropy constant within a factor of two for 10, but another order can reverse its sign. r²SCAN has no unique form for spins that can tilt. On 60 random magnets with small cells, in the DFT code but with smearing, older PAW data and coarser k-meshes, the spin–orbit part in its multicollinear form, which we trust less, differed from the projected form's by a median of 21%, and had the other sign for 6. In the projected form, second variation came within 10% of self-consistent runs for 56 of the 58 of those that had both."}, "notes": ["The anisotropy is for 0 K, and includes the dipolar energy. We haven't tested the orbital moments against measurements.", "An element's sites are numbered as they come in the structure.", "The remaining notes are on the crystal's structure and ground state.", "r²SCAN can give a metal moments that are too large, or that the real one lacks, and can choose the wrong order."], "caution": "Some of these results are doubtful; see the notes after them.", "values": {"anisotropy_constant_MJ_per_m3": 0.0054, "anisotropy_energy_meV_per_magnetic_atom": 0.0067, "easy_axis": "b", "hard_axis": "c", "direction_is_clear_of_the_k_point_error": false, "orbital_moments_μB": {"spins along b": {"Zr1": -0.006, "V": -0.033}, "spins along [210]": {"Zr1": -0.003, "V": -0.033}}}, "structure": {"cell": {"a": 7.779, "c": 3.777}, "sites": [["Zr", "3f", 0.4016, 0, 0], ["Zr", "3g", 0.7561, 0, 0.5], ["V", "1a", 0, 0, 0], ["Sb", "2d", "1/3", "2/3", 0.5]], "relaxed_in": "r²SCAN", "starting_structure": "a calculated one from the Alexandria database"}, "ground_state": {"method": "r²SCAN", "program": "dft", "energy_above_hull_meV_per_atom": 18, "magnetic_order": "antiferromagnetic"}, "notes_on_the_results": {"notes": ["In the calculated order, spins are opposed in all of the V–V pairs at 3.78 Å. The real crystal's pattern can be another.", "Spin–orbit coupling is added to the collinear state by second variation. In r²SCAN the spin moments within atomic spheres are Zr1 ±0.18 and ±0.05; V ±1.32 μB.", "The easiest direction comes out as b. Spins along [210] cost 0.0067 meV per magnetic atom more, and along c, the hardest, 0.0309. The barrier between the first two is K = 0.0054 MJ/m³, to within about 0.0050 from the k-points and how they are summed. K is too near its error, so which direction is easier isn't settled. The order has less symmetry than the crystal, and this is for the domain whose spins are reversed by the shortest step along [110] and kept by that along b.", "In meV per magnetic atom, the energy along [210] less that along b is made of −0.0007 from spin–orbit coupling in second variation with smearing, +0.0061 from removing the smearing and +0.0014 from the dipolar fields between the atoms (without a sample's shape). Half the change in each element's spin–orbit energy is Zr −0.0025, V +0.0026, Sb −0.0013. That splits what two elements cause together equally between them, and would add up to the first part if second order were exact. The shares leave out what removing the smearing adds, so they are at best a rough guide to which element causes the anisotropy.", "Orbital moments are means over a site's atoms, projected on orthogonalised (Löwdin) atomic orbitals, in second variation, and positive where parallel to the atom's spin.", "The elements' parts nearly cancel, so second variation may be far off a self-consistent result.", "The dipolar part is summed over the spin density of the run without spin–orbit coupling. It leaves out each atom's field on itself, taking an atom to be all the points that lie nearest to it. With touching spheres as the atoms, it would be +0.0013 meV per magnetic atom, in place of +0.0014.", "In its projected form, r²SCAN sees the spin density only along the direction that is being tested, so a tilt of the spins away from that direction has no exchange field.", "The finest k-mesh has 1,000 points. The directions' energies are summed on it by tetrahedra, which have no smearing but converge more slowly with the k-mesh. The density, the spin and orbital moments and the elements' shares have a Gaussian smearing of 0.1 eV. The PAW data and the cutoff, of 429 eV, are the defaults of the DFT code.", "The remaining notes are on the crystal's structure and ground state.", "In its magnetic order, a distortion strains the crystal by up to 0.5% and shifts atoms by up to 0.05 Å, which is averaged out in the structure that is given."]}, "run_times": {"this_property": ["r²SCAN single point (18 atoms, 5×5×5 k-mesh, spin-polarised): 2.5 min on 8 vCPUs (Intel Xeon).", "NumPy and SciPy, dipolar sum over the spin density: 30 s on 8 vCPUs (Intel Xeon).", "r²SCAN single point with force-theorem magnetic anisotropy, continued from the converged state (18 atoms, 5×5×5 k-mesh, 10×10×10 k-mesh for the non-self-consistent bands, spin-polarised): 11 min on 8 vCPUs (Intel Xeon).", "Together these used 1.9 vCPU-hours."]}}